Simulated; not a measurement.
{"formula": "Cr2ZrO8", "space_group": "Pmn2_1", "property": "dielectric response", "method": {"name": "r²SCAN perturbation theory, at 0 K", "program": "dft", "known_error": "In our tests against measurements, in r²SCAN, electronic permittivities under 5, in transition metals' compounds, were typically 10% off (4 crystals), and static ones under 20 were 4% off (85, mostly measured at room temperature)."}, "notes": ["The indices and the reflectance, at normal incidence, hold well below the gap and above the vibrations, and the polarisability is by Clausius and Mossotti's relation. A single permittivity is a mean over directions, and the single index and the reflectance follow from the mean electronic permittivity. The principal indices are listed lowest first, and the birefringence is their spread.", "Tensors have x along a and y in the plane of a and b, and a Born tensor is that of the atom at its site's listed position, with a row for each direction of the field. An element's sites are numbered in the structure's order.", "The listed frequencies are harmonic, at Γ and transverse, with each degenerate set given once. Stability away from Γ wasn't calculated.", "The static permittivity is for a cell that keeps its shape, so it leaves out any part from a piezoelectric strain.", "The remaining notes are on the crystal's structure and ground state.", "In a chromate or an alkali metal's vanadate, the gap in r²SCAN can be too wide, as four were by 15 to 23% in our tests."], "structure": {"cell": {"a": 5.68, "b": 7.622, "c": 8.814}, "sites": [["Cr", "2a", 0, 0.0369, 0], ["Cr", "2a", 0, 0.5852, 0.3233], ["Zr", "2a", 0, 0.2459, 0.6178], ["O", "2a", 0, 0.1021, 0.8203], ["O", "2a", 0, 0.1996, 0.1077], ["O", "2a", 0, 0.4018, 0.4266], ["O", "2a", 0, 0.7477, 0.4317], ["O", "4b", 0.2377, 0.9144, 0.0341], ["O", "4b", 0.2401, 0.5943, 0.2154]], "relaxed_in": "r²SCAN", "starting_structure": "a guess, made by putting other elements into another crystal's structure, and relaxing or resizing it with learned potentials"}, "values": {"static_permittivity": 14.1, "electronic_permittivity": 3.72, "ionic_permittivity": 10.4, "refractive_index": 1.93, "principal_refractive_indices": [1.874, 1.909, 1.999], "birefringence": 0.125, "reflectance_below_the_gap": 0.1, "electronic_polarisability_Å3_per_formula_unit": 21.6, "static_permittivity_tensor": [[16.0, 0, 0], [0, 12.3, 0], [0, 0, 14.1]], "electronic_permittivity_tensor": [[4.0, 0, 0], [0, 3.51, 0], [0, 0, 3.65]], "born_charges_e": [{"site": "Cr1", "mean": 3.98, "tensor": [[4.56, 0, 0], [0, 3.62, -1.18], [0, -1.39, 3.77]]}, {"site": "Cr2", "mean": 3.92, "tensor": [[4.3, 0, 0], [0, 3.72, -1.32], [0, -1.21, 3.74]]}, {"site": "Zr", "mean": 7.77, "tensor": [[8.62, 0, 0], [0, 6.9, -1.19], [0, 0.2, 7.79]]}, {"site": "O1", "mean": -2.29, "tensor": [[-0.78, 0, 0], [0, -1.5, 2.23], [0, 1.75, -4.6]]}, {"site": "O2", "mean": -0.76, "tensor": [[-0.29, 0, 0], [0, -1.29, -0.73], [0, -0.57, -0.69]]}, {"site": "O3", "mean": -2.6, "tensor": [[-0.71, 0, 0], [0, -3.74, 2.92], [0, 2.76, -3.34]]}, {"site": "O4", "mean": -0.74, "tensor": [[-0.34, 0, 0], [0, -1.18, -0.72], [0, -0.56, -0.7]]}, {"site": "O5", "mean": -2.42, "tensor": [[-3.93, 2.37, -1.04], [1.94, -2.15, 0.72], [-1.36, 1.17, -1.18]]}, {"site": "O6", "mean": -2.23, "tensor": [[-3.75, -1.1, 1.97], [-1.1, -1.12, 0.64], [1.76, 0.62, -1.81]]}], "infrared_active_frequencies_cm-1": [48, 51, 53, 81, 85, 85, 97, 103, 112, 128, 134, 138, 207, 218, 218, 219, 249, 270, 270, 290, 343, 344, 348, 356, 358, 370, 373, 374, 388, 393, 397, 399, 409, 416, 431, 435, 798, 816, 816, 820, 822, 916, 931, 945, 996, 1043, 1066, 1066, 1074, 1081], "permittivity_that_each_adds": [0.01, 0.01, 0.22, 0.42, 0.0, 0.04, 0.5, 0.05, 0.97, 0.0, 0.42, 0.08, 0.03, 0.29, 2.64, 0.75, 0.25, 0.8, 0.61, 0.23, 0.01, 0.0, 0.08, 0.05, 0.02, 0.01, 0.01, 0.11, 0.02, 0.02, 0.01, 0.12, 0.07, 0.0, 0.01, 0.0, 0.45, 0.19, 0.45, 0.36, 0.02, 0.0, 0.01, 0.02, 0.0, 0.0, 0.02, 0.0, 0.01, 0.0], "other_optical_frequencies_cm-1": [53, 61, 96, 133, 160, 205, 227, 323, 373, 385, 404, 791, 828], "highest_polar_longitudinal_frequency_cm-1": 1090}, "ground_state": {"method": "r²SCAN", "program": "dft", "energy_above_hull_meV_per_atom": 0, "magnetic_order": "none"}, "notes_on_the_results": {"notes": ["Of the 10.4 that the ions add to the mean permittivity, 2.64 comes from the vibration at 218 cm⁻¹ (kinetic energy 52% Zr and 46% O) and 0.97 from that at 112 cm⁻¹ (47% O, 27% Zr and 26% Cr). The lowest vibration that adds 0.1 or more is at 53 cm⁻¹ (85% O and 15% Cr), and adds 0.22. The polar vibrations' mean frequency, weighted by what each adds and taken over inverse squares, is 157 cm⁻¹.", "The lowest optical vibration's kinetic energy is 96% O, and the highest one's 73% O and 27% Cr."]}, "run_times": {"this_property": ["r²SCAN DFPT Γ-point phonons, permittivity and Born charges with their ground state (22 atoms, 54 k-points, further k-points of its own for the field's response): 1.8 min on 16 vCPUs (Intel Xeon)."]}}